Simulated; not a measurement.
{"formula": "VMoCo6", "space_group": "P4/mmm", "property": "orbital make-up of the electronic states", "method": {"name": "r²SCAN, with Löwdin's projections of the states", "program": "our DFT code", "known_error": "In our tests on 61 crystals, our DFT code and VASP agreed within 0.05 eV on a centre and 1 point on a share nine times in ten, but another choice of orbitals often changes a share by 10 to 60% of itself, and typically moves a centre by 0.1 eV, or by 0.3 for an early metal's d and 0.7 for a metal's p."}, "notes": ["Our DFT code projects the states on free atoms' orbitals, made orthogonal by Löwdin's method, and our own script averages over energy, so counts and shares are approximate.", "A shell's centre is the mean energy of the middle 80% of its filled states, over all its element's atoms, and its marks are the means around their 10% and 90% points. Its count includes its share of the bonds, so a formally empty shell has one too.", "Energies are from the Fermi level, and states are counted down to −12 eV, or −17 for V 3d and Mo 4d. A shell may have gaps between its marks, so its centre is a mean and needn't be a level. Weight in a distant band can pull a mark far out, and the centre too.", "Densities of states are of both spins, and are converged to about 5%, except beside narrow peaks and in dips. Those at the Fermi level are averaged over about 0.1 eV, so beside a steep edge they take in its tail.", "The rest of the states lies in shells that aren't named, such as most elements' outer s, or in no orbital, as between the atoms. Most metals' empty p shells aren't projected on, so their neighbours' counts and shares take in part of that weight.", "The remaining notes are on the crystal's structure and ground state.", "r²SCAN puts the magnetic metals Cr, Fe and Co too low in energy beside many of their compounds, so one that has been made can seem unstable, most of all where that element is among its competing phases.", "r²SCAN can give a metal moments that are too large, or that the real one lacks, and can choose the wrong order."], "structure": {"cell": {"a": 4.998, "c": 3.532}, "sites": [["V", "1a", 0, 0, 0], ["Mo", "1c", 0.5, 0.5, 0], ["Co", "2f", 0, 0.5, 0], ["Co", "4k", 0.2471, 0.2471, 0.5]], "relaxed_in": "r²SCAN", "starting_structure": "a calculated one from the Alexandria database"}, "values": {"filled_shells": {"V 3d": {"electrons_per_atom": 3.9, "centre_eV": -2.77, "lower_mark_eV": -4.8, "upper_mark_eV": -0.9}, "Mo 4d": {"electrons_per_atom": 5.3, "centre_eV": -3.77, "lower_mark_eV": -5.4, "upper_mark_eV": -1.4}, "Co 3d": {"electrons_per_atom": 7.9, "centre_eV": -2.17, "lower_mark_eV": -4.2, "upper_mark_eV": -0.6}}, "states_at_the_fermi_level_per_eV_per_atom": 0.39, "mean_states_per_eV_per_atom_in_ranges_from_the_fermi_level": {"−1.5 to 0 eV": 1.56, "−0.3 to 0 eV": 0.72, "0 to 0.3 eV": 0.32, "0 to 1.5 eV": 1.28}, "shares_at_the_fermi_level_percent": {"Co 3d": 84, "Mo 4d": 4, "V 3d": 4, "the rest": 8}, "states_at_the_fermi_level_per_eV_per_atom_of_its_element": {"V 3d": 0.14, "Mo 4d": 0.14, "Co 3d": 0.44}}, "ground_state": {"method": "r²SCAN", "program": "our DFT code", "energy_above_hull_meV_per_atom": 125, "magnetic_order": "ferrimagnetic"}, "notes_on_the_results": {"notes": ["Within 1.5 eV of the Fermi level the density of states, per eV and atom and averaged over about 0.1 eV, is highest (2.14) at +1.20 eV. Within 1.5 eV of the Fermi level it is lowest (0.30) at +0.15 eV."]}, "run_times": {"this_property": ["Our DFT code, r²SCAN single point with density of states (8 atoms, 490 k-points, 3,211-point k-mesh for the density of states, spin-polarised): 33 s on 16 vCPUs (AMD EPYC)."]}}